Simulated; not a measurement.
{"formula": "MnSb2F8", "space_group": "C2/m", "property": "band gap", "method": {"name": "HSE06, without phonons or spin–orbit coupling, but for the values that name the coupling", "program": "dft"}, "notes": ["Whether the gap is direct is judged in the zone of the magnetic cell, which is twice as large as the crystal's primitive cell and folds its bands.", "Excitations within a partly filled d shell can absorb light far below this gap.", "That is with the moments along c, and is only an estimate, since a magnet's band edges may be other states in the two methods.", "The remaining notes are on the crystal's structure and ground state.", "r²SCAN+U+rVV10 can choose the wrong magnetic order, or give one to a crystal that really has none."], "structure": {"cell": {"a": 9.373, "b": 7.026, "c": 5.111, "beta": 107.07}, "sites": [["Mn", "2a", 0, 0, 0], ["Sb", "4i", 0.3379, 0, 0.6839], ["F", "4i", 0.133, 0, 0.7199], ["F", "4i", 0.3907, 0, 0.0896], ["F", "8j", 0.1479, 0.2032, 0.2343]], "relaxed_in": "r²SCAN+U+rVV10 (U = 1.7 eV on Mn)", "starting_structure": "a calculated one from the Alexandria database"}, "values": {"band_gap_eV": 5.16, "gap_type": "indirect", "least_direct_gap_eV": 5.23, "band_gap_with_spin_orbit_eV": 5.11, "sizes_of_the_largest_moments_within_atomic_spheres_μB": {"Mn": 4.27}}, "ground_state": {"method": "r²SCAN+U+rVV10", "program": "dft", "energy_above_hull_meV_per_atom": 12, "band_gap_eV": 4.19, "band_gap_with_spin_orbit_eV": 4.14, "magnetic_order": "antiferromagnetic"}, "notes_on_the_results": {"notes": ["The gap with spin–orbit coupling is HSE06's, less the 0.05 eV that the coupling takes from the gap in r²SCAN+U+rVV10 on this structure."], "on_the_method": {"known_error": "We have no test on such salts of divalent manganese, and in our tests on ten ionic halides without moments, to which it gave 4 to 6 eV, HSE06 was 1.1 to 2.6 eV narrower than the measured band gap."}}, "run_times": {"this_property": ["HSE06 single point with band energies (22 atoms, 18 k-points, bands at 8 k-points, spin-polarised): 38 s on 16 vCPUs (AMD EPYC)."]}}